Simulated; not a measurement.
{"formula": "Na2Cu2TeO6", "space_group": "C2/m", "property": "altermagnetism and spin splitting", "method": {"name": "r²SCAN+U (U = 3 eV on Cu)", "program": "dft", "known_error": "Its classing of a given order agreed with a second analysis for all 137 antiferromagnets in our tests, so it is as sure as the calculated order and structure."}, "notes": ["These values belong to the calculated collinear order, which may well not be the real one, and another order would have others.", "The values leave out spin–orbit coupling.", "The remaining notes are on the crystal's structure and ground state.", "In our tests on ten oxides and oxychlorides of divalent Cu, the gap in r²SCAN with a U missed measured ones by 0.4 eV on average, and was from 1.0 too narrow to 0.4 too wide.", "r²SCAN+U can choose the wrong magnetic order, or give one to a crystal that really has none."], "structure": {"cell": {"a": 5.737, "b": 8.66, "c": 5.93, "beta": 114.17}, "sites": [["Na", "4g", 0, 0.1846, 0], ["Cu", "4h", 0, 0.3353, 0.5], ["Te", "2c", 0, 0, 0.5], ["O", "4i", 0.2428, 0, 0.3376], ["O", "8j", 0.1917, 0.1633, 0.7147]], "relaxed_in": "r²SCAN+U (U = 3 eV on Cu)", "starting_structure": "a measured one from the Crystallography Open Database"}, "values": {"is_altermagnet": false, "largest_spin_moment_within_a_sphere_μB": 0.68}, "ground_state": {"method": "r²SCAN+U", "program": "dft", "energy_above_hull_meV_per_atom": 0, "magnetic_order": "antiferromagnetic"}, "notes_on_the_results": {"notes": ["In the calculated order, spins are parallel out to 2.85 Å, and opposed in half of the Cu–Cu pairs at 3.23 Å. The real crystal's pattern can be another.", "It isn't an altermagnet, since a translation takes one spin's atoms to the other's, which makes the two spins' bands the same at every k-point. None of the orders that were searched is one."]}}